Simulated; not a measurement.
{"formula": "Sc2MoAg", "space_group": "P4/mmm", "property": "optical response and colour of a metal", "method": {"name": "r²SCAN", "program": "dft", "known_error": "In our tests on 21 metals, its reflectance near 633 nm missed the measured one by 4 percentage points in the median, but by 19 to 28 in copper, TiN and AuAl₂, and in an earlier test by 38 in VN."}, "notes": ["The spectrum is that of independent particles, without local fields or spin–orbit coupling. The free electrons' damping isn't calculated, but taken as 0.1 eV. The transitions between bands are smeared by 0.1 eV, and their lifetimes, which would smooth peaks and dips, are left out.", "A reflectance is a flat surface's at normal incidence, and the colour is that of its mirror reflection in daylight. They and ε are means over polarisations. The film is free-standing and has that mean ε, and the sunlight is AM1.5G. The sphere is far smaller than the wavelength, and a value for a range is a mean over photon energy.", "The lowest plasmon is taken as the first energy at which ε₁ rises through zero with an ε₂ under 2, or under 5 if that zero is sharp. The strongest peak of energy loss can lie far higher. Over 8 eV ε₁ often grazes zero, so the plasmon can be many eV wide, and another zero could have counted. Its energy hasn't been tested against measurement.", "The remaining notes are on the crystal's structure and ground state.", "r²SCAN can give a metal moments that are too large, or that the real one lacks, and can choose the wrong order."], "caution": "Some of these results are doubtful; see the notes after them.", "values": {"unscreened_plasma_energy_of_free_electrons_eV": 4.27, "least_unscreened_plasma_energy_over_polarisations_eV": 3.76, "polarisation_of_plasmon_and_onset": "along c", "lowest_plasmon_eV": 11.51, "interband_onset_eV": null, "reflectance_percent": {"450 nm": 49, "550 nm": 50, "633 nm": 55, "650 nm": 55}, "permittivity_at_633_nm": {"ε1": -3.1, "ε2": 18}, "interband_ε2": {"0.5 eV": 94, "0.75 eV": 60, "1 eV": 30, "1.25 eV": 17, "1.5 eV": 15, "2 eV": 17, "3 eV": 14, "5 eV": 7.1}, "plasmonic_quality_−ε1/ε2_at_633_nm": 0.17, "colour_CIELAB": {"L*": 77, "a*": 3, "b*": 2, "C*": 3}, "sunlight_absorbed_by_an_opaque_piece_percent": 39, "daylight_through_a_10_nm_film_percent": 28, "width_of_hyperbolic_range_eV": 0.0, "absorption_of_a_small_sphere_in_water_um2_per_um3": {"400 to 700 nm": 17, "700 to 1350 nm": 6.5}, "mean_interband_ε2_from_800_to_2500_nm": 38}, "structure": {"cell": {"a": 3.338, "c": 6.849}, "sites": [["Sc", "2g", 0, 0, 0.2331], ["Mo", "1c", 0.5, 0.5, 0], ["Ag", "1d", 0.5, 0.5, 0.5]], "relaxed_in": "r²SCAN", "starting_structure": "a calculated one from the Alexandria database"}, "ground_state": {"method": "r²SCAN", "program": "dft", "energy_above_hull_meV_per_atom": 141, "magnetic_order": "antiferromagnetic"}, "notes_on_the_results": {"notes": ["The free electrons' plasma energy is 4.27 eV (4.1 across c and 4.7 along c). The plasmon is given for light polarised along c, where the crystal conducts best. That polarisation's ε₁ first rises through zero at 2.19 eV, but with an ε₂ of 10 that is too damped to count as a plasmon. The lowest zero that is sharp, or has little loss, is the plasmon at 11.51 eV.", "For light polarised along c, the ε₂ of the transitions between bands is already over 1 at 0.3 eV, the lowest energy that is looked at, so no onset is given. A clear window, in which it stays under 1 just above the plasmon, is looked for only where the plasmon lies under 5 eV.", "At 633 nm, depending on the polarisation, it reflects 57% across c and 52% along c, a contrast of 6 points by the unrounded values.", "The absorption of a small sphere of it in water has no strong, clear peak between 0.5 and 5 eV, but rises to 73 μm² per μm³ by 5 eV. The sphere's plasmon needs ε₁ near −3.5 and a small ε₂.", "From 2.20 eV to 3.12 eV, ε₁ is negative for one polarisation and positive for another, and that is the widest of several such stretches. But to count as hyperbolic it has to be larger in size than ε₂ in both, and no such range is 0.05 eV wide. Within that stretch it comes nearest at 2.48 eV, where ε is −2.9 + 16i across c and 2.6 + 11i along c.", "r²SCAN puts the filled d bands of Ag too high, so any transitions from them begin too low, in a true metal by some tenths of an eV. These are the figures of the magnetic order that is given, and can change much with that order. The plasma energy and colour can be far off if the moments are false. Its magnetic order, with its orbitals, has less symmetry than the structure, and so adds to any difference between polarisations. Domains, or warmth, would average that part out.", "The remaining notes are on the crystal's structure and ground state.", "In its magnetic order, a distortion strains the crystal by up to 0.5%, which is averaged out in the structure that is given."]}, "run_times": {"this_property": ["r²SCAN single point with independent-particle optics (8 atoms, 1,600 k-points, 400-point k-mesh for the optics, 132 bands, k·p interpolation between the k-points, spin-polarised): 62 s on 16 vCPUs (AMD EPYC)."]}}